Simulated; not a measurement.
{"formula": "V2WO6", "space_group": "P4_2/mnm", "property": "infrared spectrum", "method": {"name": "PBEsol+U (U = 2.4 eV on V and 6.2 eV on W), from the harmonic vibrations at Γ and the Born charges", "program": "dft", "known_error": "In our tests of r²SCAN on 200 measured infrared and Raman lines of 41 crystals, half of the frequencies were within 1.6% and nine in ten within 7%, soft ones worst, but no intensity was compared with a measurement; none of those tests was in PBEsol+U."}, "notes": ["By symmetry, the optical modes are 4A1g + 2B1g + 4B2g + 6Eg, seen in Raman spectra alone; 4A2u + 8Eu, seen in infrared spectra alone; and A1u + 2A2g + 5B1u + B2u, seen in neither.", "The lines are at their harmonic, transverse frequencies. Stability away from Γ wasn't calculated. Only some are described one by one, mostly the strongest. Intensities are areas, averaged over directions and for a mole of the formula as it's written. A relative one has the largest as 100, and is null where symmetry forbids the line. Brackets give the direction of the field that is absorbed. Only the main shares of the kinetic energy are given. A line with no motion named may still stretch bonds.", "The values leave out spin–orbit coupling.", "The remaining notes are on the crystal's structure and ground state.", "In our tests on oxides, the gap in r²SCAN with a U missed measured ones by 0.5 eV on average, and was about as often too wide as too narrow.", "r²SCAN+U can choose the wrong magnetic order, or give one to a crystal that really has none."], "caution": "Some of these results are doubtful; see the notes after them.", "structure": {"cell": {"a": 4.627, "c": 8.962}, "sites": [["V", "4e", 0, 0, 0.3346], ["W", "2a", 0, 0, 0], ["O", "4f", 0.2924, 0.2924, 0], ["O", "8j", 0.3025, 0.3025, 0.3408]], "relaxed_in": "r²SCAN+U (U = 1 eV on V and 3 eV on W)", "starting_structure": "a measured one from the Crystallography Open Database"}, "values": {"infrared_active_lines": 12, "strongest_line_cm-1": 551, "its_intensity_km_per_mol": 5591, "total_intensity_km_per_mol": 14832, "highest_polar_longitudinal_frequency_cm-1": 752, "lines": [{"frequency_cm-1": 79, "symmetry": "Eu (⊥ c)", "relative_intensity": 6, "raman_active": false, "kinetic_energy": "W 72%, V 17%"}, {"frequency_cm-1": 153, "symmetry": "Eu (⊥ c)", "relative_intensity": 44, "raman_active": false, "kinetic_energy": "O 70%, W 27%"}, {"frequency_cm-1": 250, "symmetry": "A2u (∥ c)", "relative_intensity": 19, "raman_active": false, "kinetic_energy": "W 49%, O 34%, V 17%"}, {"frequency_cm-1": 300, "symmetry": "Eu (⊥ c)", "relative_intensity": 33, "raman_active": false, "kinetic_energy": "V 49%, O 47%"}, {"frequency_cm-1": 395, "symmetry": "A2u (∥ c)", "relative_intensity": 39, "raman_active": false, "kinetic_energy": "V 56%, O 44%", "motion": "stretches V–O"}, {"frequency_cm-1": 398, "symmetry": "Eu (⊥ c)", "relative_intensity": 4, "raman_active": false, "kinetic_energy": "O 91%", "motion": "stretches V–O"}, {"frequency_cm-1": 468, "symmetry": "A2u (∥ c)", "relative_intensity": 5, "raman_active": false, "kinetic_energy": "O 99%", "motion": "stretches V–O"}, {"frequency_cm-1": 551, "symmetry": "Eu (⊥ c)", "relative_intensity": 100, "raman_active": false, "kinetic_energy": "O 91%", "motion": "stretches V–O and W–O"}, {"frequency_cm-1": 651, "symmetry": "A2u (∥ c)", "relative_intensity": 5, "raman_active": false, "kinetic_energy": "O 98%", "motion": "stretches V–O and W–O"}, {"frequency_cm-1": 830, "symmetry": "B2g", "relative_intensity": null, "raman_active": true, "kinetic_energy": "O 99%", "motion": "stretches W–O and V–O"}], "all_absorbing_lines_cm-1": [79, 153, 250, 250, 300, 337, 395, 398, 468, 502, 551, 651], "their_relative_intensities": [6, 44, 4, 19, 33, 2, 39, 4, 5, 3, 100, 5]}, "ground_state": {"method": "r²SCAN+U", "program": "dft", "energy_above_hull_meV_per_atom": 0, "magnetic_order": "antiferromagnetic"}, "notes_on_the_results": {"notes": ["Perturbation theory here doesn't take r²SCAN+U with spin, so the crystal was relaxed again in PBEsol+U, with a U of 2.4 eV on V and 6.2 eV on W. These results are for that crystal, and the structure that is given is the one from which it began. The new cell is 0.5% smaller, and its gap on the k-mesh is 0.96 eV.", "The Born charges, as means over directions and each element's atoms, are 3.82 for V, 9.46 for W and −2.85 for O.", "The remaining notes are on the crystal's structure and ground state.", "One compound that might be among its lowest competing phases, W₂₅O₇₃ (from the Materials Project, space group P2/c, with 196 atoms in its primitive cell), went uncalculated, so the energy above the hull may be too low."]}, "run_times": {"this_property": ["PBEsol+U single point, 6 runs (18 atoms, spin-polarised): from 10 s (36 k-points, light settings) to 70 s (256 k-points) on 4 vCPUs (Intel Xeon), summing to 3.1 min.", "PBEsol+U search for the lowest filling of the orbitals, 2 runs (18 atoms, 18 k-points, spin-polarised, light settings): 10 to 61 s each on 4 vCPUs (Intel Xeon).", "PBEsol+U relaxation (18 atoms, 100 k-points, spin-polarised, 5 steps): 23 s on 16 vCPUs (AMD EPYC).", "PBEsol+U single point with band energies (18 atoms, 192 k-points, bands at 74 k-points, spin-polarised): 17 s on 16 vCPUs (AMD EPYC).", "PBEsol+U single point with band energies (18 atoms, 192 k-points, bands at 10 k-points, spin-polarised): 49 s on 4 vCPUs (Intel Xeon).", "PBEsol+U DFPT Γ-point phonons, permittivity and Born charges with their ground state (18 atoms, 128 k-points, 400-point k-mesh for the field's response in a reduced basis, spin-polarised): 9.3 min on 32 vCPUs (Intel Xeon).", "Together these used 5.5 vCPU-hours."]}}